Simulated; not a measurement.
{"formula": "Cu3Au", "space_group": "Pm-3m", "property": "relaxed structure and ground state", "method": {"name": "LAK", "program": "VASP 6.6.1", "in_general": "The crystal is relaxed with density functional theory in VASP, a plane-wave PAW code, using LAK, a meta-GGA functional, with spin. DFT starts from a learned potential's guess (PET-MAD or PET-OMat) where that lies near the starting structure, and from the starting structure too where the guess goes far. A few collinear magnetic orders are tried wherever a moment survives, and the relaxation keeps the starting symmetry unless such an order lowers it. All this is at 0 K, for perfectly ordered crystals, without zero-point energy, spin–orbit coupling, a Hubbard U or long-range dispersion forces. VASP gives the energies, forces and stresses, and our own optimiser moves the atoms and the cell, with the stress corrected for the finite cutoff."}, "structure": {"cell": {"a": 3.818}, "sites": [["Cu", "3c", 0, 0.5, 0.5], ["Au", "1a", 0, 0, 0]], "relaxed_in": "LAK", "starting_structure": "a measured one from the Crystallography Open Database", "before_relaxation": {"space_group": "Pm-3m", "cell": {"a": 3.74}, "sites": [["Cu", "3c", 0, 0.5, 0.5], ["Au", "1a", 0, 0, 0]]}}, "values": {"volume_Å3_per_atom": 13.92, "density_g_per_cm3": 11.56, "formation_energy_eV_per_atom": -0.029, "band_gap_eV": 0.0, "magnetic_order": "none"}, "measured": ["Measured at an unlisted temperature: a = 3.740 Å (Crystal Structures, page 89, 1973; COD 9013496). The relaxed volume is 6.4% larger."], "notes_on_the_results": {"notes": ["Relaxed Cu₃Au: space group Pm-3m, 4 atoms in the primitive cell, 13.92 Å³ per atom, 11.56 g/cm³", "Neighbours: Cu has 8 Cu at 2.70 Å and 4 Au at 2.70 Å [cuboctahedron]. Au has 12 Cu at 2.70 Å [cuboctahedron]. The shortest Au–Au distance is 3.82 Å.", "Formation energy: −0.029 eV per atom, from fcc Cu (space group Fm-3m) and fcc Au (space group Fm-3m).", "Magnetism: no moments. No lower state came from starting with parallel spins. The first, coarse run had moments, which died in the relaxation.", "Band gap (LAK): none, so it is a metal. The density of states at the Fermi level, averaged over about 0.1 eV, is 0.27 per eV per atom."]}, "run_times": {"this_calculation": ["VASP, LAK single point, 3 runs (4 atoms, light settings): from 36 s (500 k-points) to 66 s (500 k-points, spin-polarised) on 4 vCPUs (AMD EPYC), summing to 2.3 min.", "The learned potential PET-OMat, finite-difference Hessian to precondition DFT's relaxation, 3 runs (4 atoms): 10 to 14 s each on 4 vCPUs (AMD EPYC), summing to 37 s.", "VASP, LAK relaxation, 2 runs (4 atoms, 500 k-points, spin-polarised, 3 steps): 3.0 to 3.2 min each on 4 vCPUs (AMD EPYC).", "VASP, LAK relaxation (4 atoms, 2,048 k-points, 3 steps): 2.3 min on 16 vCPUs (AMD EPYC).", "VASP, LAK single point with band energies (4 atoms, 864 k-points, bands at 85 k-points): 1.8 min on 4 vCPUs (AMD EPYC).", "Together these used 81 vCPU-minutes."]}}